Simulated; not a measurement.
{"formula": "NbIr2Cu", "space_group": "I4/mmm", "property": "Mössbauer parameters", "of": {"nucleus": "193Ir"}, "method": {"name": "r²SCAN", "program": "dft", "known_error": "These runs use's own PAW data, which differ from the ground state's."}, "notes": ["Spin–orbit coupling is left out, which can move the gradients at and beside Ir. In our tests it moved some heavy elements' by next to nothing, and Bi's in Bi₂Se₃ by over half."], "structure": {"cell": {"a": 3.98, "c": 7.301}, "sites": [["Nb", "2a", 0, 0, 0], ["Ir", "4d", 0, 0.5, 0.25], ["Cu", "2b", 0, 0, 0.5]], "relaxed_in": "r²SCAN", "starting_structure": "a calculated one from the Alexandria database"}, "values": {"sites": {"Ir": {"isomer_shift_mm_per_s": 0.74, "quadrupole_splitting_mm_per_s": 2.25, "Vzz_1e21_V_per_m2": 14.6, "asymmetry": 0, "Vzz_axis": "along c"}}}, "ground_state": {"method": "r²SCAN", "program": "dft", "energy_above_hull_meV_per_atom": 61, "magnetic_order": "none"}, "notes_on_the_results": {"notes": ["The parameters are for atoms at rest. Velocities are for the γ ray of 73 keV. The splitting has the sign of eQVzz, for the ground level's tabulated quadrupole moment Q of +751 mb (Stone, IAEA, INDC(NDS)-0833, 2021).", "By Löwdin's projections in the DFT code, Ir's d orbitals hold 8.01 electrons, and dxy + dx²−y² − (dxz + dyz)/2 − dz² is −0.07, with z along the axis of Vzz. These counts move charge from anions to cations, so they compare only between sites with like neighbours, and to about 0.03 electron. A positive imbalance makes Vzz more positive, but uneven p orbitals, which aren't counted, often outweigh it.", "The isomer shift is against Ir metal, from the density at the nucleus by a straight line that is fitted to the measured shifts of 7 sites. So few sites make the known error itself unsure, and five of them are complex ions, which we calculated in salts of our own choice."]}, "run_times": {"this_property": ["r²SCAN single point with electric field gradients (4 atoms, 18,000 k-points): 2.2 min on 4 vCPUs (Intel Xeon).", "r²SCAN single point with electric field gradients on a coarser k-mesh as a check (4 atoms, 6,912 k-points): 35 s on 4 vCPUs (Intel Xeon).", "r²SCAN single point (4 atoms, 3,456 k-points): 20 s on 4 vCPUs (AMD EPYC).", "Together these used 13 vCPU-minutes."]}}